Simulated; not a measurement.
{"formula": "Li6WN4", "space_group": "P4_2/nmc", "property": "electronic permittivity and Born charges", "method": {"name": "HSE06 perturbation theory, with the ions held, on the structure from r²SCAN", "program": "dft", "known_error": "In our tests of HSE06 on 19 crystals without moments, the electronic permittivity was typically 2% from the measured one, and at worst 35% too low."}, "notes": ["The indices and the reflectance, at normal incidence, hold well below the gap and above the vibrations, and the polarisability is by Clausius and Mossotti's relation. A single permittivity is a mean over directions, and the single index and the reflectance follow from the mean electronic permittivity. The principal indices are listed lowest first, and the birefringence is their spread.", "Tensors have x along a and y in the plane of a and b, and a Born tensor is that of the atom at its site's listed position, with a row for each direction of the field. An element's sites are numbered in the structure's order.", "The structure's stability wasn't tested in HSE06.", "The values leave out spin–orbit coupling.", "The remaining notes are on the crystal's structure and ground state.", "The gap in r²SCAN is typically 20 to 30% too narrow, by our tests."], "values": {"electronic_permittivity": 4.38, "refractive_index": 2.09, "principal_refractive_indices": [1.997, 2.137, 2.137], "birefringence": 0.14, "reflectance_below_the_gap": 0.125, "electronic_polarisability_Å3_per_formula_unit": 13.6, "electronic_permittivity_tensor": [[4.57, 0, 0], [0, 4.57, 0], [0, 0, 3.99]], "born_charges_e": [{"site": "Li1", "mean": 1.19, "tensor": [[1.34, 0, 0], [0, 1.33, 0], [0, 0, 0.91]]}, {"site": "Li2", "mean": 0.9, "tensor": [[0.87, -0.41, 0], [-0.41, 0.87, 0], [0.22, 0.22, 0.96]]}, {"site": "W", "mean": 3.11, "tensor": [[3.51, 0, 0], [0, 3.51, 0], [0, 0, 2.3]]}, {"site": "N", "mean": -2.27, "tensor": [[-1.59, 0, 0], [0, -3.24, 1.09], [0, 0.77, -1.98]]}]}, "structure": {"origin_choice": 2, "cell": {"a": 6.645, "c": 4.889}, "sites": [["Li", "4d", 0.25, 0.25, 0.1701], ["Li", "8f", 0.537, 0.463, 0.25], ["W", "2a", 0.75, 0.25, 0.75], ["N", "8g", 0.25, 0.5087, 0.4499]], "relaxed_in": "r²SCAN", "starting_structure": "a calculated one from the Materials Project"}, "ground_state": {"method": "r²SCAN", "program": "dft", "energy_above_hull_meV_per_atom": 0, "magnetic_order": "none"}, "run_times": {"this_property": ["HSE06 single point (22 atoms, 3×3×3 k-mesh): 12 s on 16 vCPUs (AMD EPYC).", "HSE06 DFPT permittivity and Born charges with their ground state (22 atoms, 3×3×3 k-mesh, further k-points of its own for the field's response): 44 s on 16 vCPUs (AMD EPYC).", "Together these used 15 vCPU-minutes."]}}